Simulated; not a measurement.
{"formula": "ErSi2", "space_group": "Cmcm", "property": "Bader charges", "method": {"name": "r²SCAN, with Bader's analysis of the density", "program": "our DFT code", "known_error": "In our tests on ten compounds of lanthanides with 4f in the core, our DFT code's charge on the lanthanide was 0.03 to 0.08 e higher than VASP's, and no other element's differed by more."}, "notes": ["Sites are numbered by element in the order of the structure's list, and are given only where an element's atoms differ by 0.05 e or more.", "A Bader charge is not an oxidation state: in a salt it's usually smaller, and in an alloy it also counts how the atoms share the space.", "Our own script averages the atoms' charges, and gives any maximum of the density on a bond between two like atoms of a non-metal or metalloid to those atoms.", "Electrons between the atoms, as in an electride, count as an atom's unless the density has a maximum there.", "The remaining notes are on the crystal's structure and ground state.", "Er is calculated as trivalent, with its 4f electrons held in the core, so their moment and levels are left out. Its PAW file is pslibrary's, regenerated with an added f projector that was set by agreement with VASP."], "structure": {"cell": {"a": 3.801, "b": 16.432, "c": 3.744}, "sites": [["Er", "4c", 0, 0.1076, 0.25], ["Si", "4c", 0, 0.4577, 0.25], ["Si", "4c", 0, 0.7475, 0.25]], "relaxed_in": "r²SCAN", "starting_structure": "a calculated one from the Open Quantum Materials Database"}, "values": {"mean_charges_e": {"Er": 1.52, "Si": -0.76}, "charges_of_unlike_sites_e": {"Si1": -0.91, "Si2": -0.61}, "mean_basin_volumes_Å3": {"Er": 15.5, "Si": 21.5}}, "ground_state": {"method": "r²SCAN", "program": "our DFT code", "energy_above_hull_meV_per_atom": 111, "magnetic_order_without_4f_moments": "none"}, "notes_on_the_results": {"notes": ["The remaining notes are on the crystal's structure and ground state.", "Another structure of this formula, one from the Materials Project in space group I4_1/amd, lies 15 meV per atom below the crystal."]}, "run_times": {"this_property": ["Our DFT code, r²SCAN single point with Bader charges (6 atoms, 720 k-points): 20 s on 4 vCPUs (AMD EPYC)."]}}